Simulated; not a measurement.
{"formula": "Pa3Be2Si4", "space_group": "C2/m", "property": "relaxed structure and formation energy", "method": {"name": "r²SCAN", "program": "dft", "known_error": "On compounds of Pa to Cm in our tests, with or without rVV10, it missed over 50 measured formation enthalpies by 0.07 to 0.08 eV per atom and 147 volumes by 2.2% on average. Its competing phases and elements may have used any of our builds. Put on one zero, their energies agreed within 0.13 meV per atom in nine of ten, but about one magnetic run in fifty ended in another state."}, "notes": ["A learned potential took the relaxation's first steps, and DFT finished it. No distortion of lower symmetry was looked for, except any that an order of spins or orbitals brings, so the crystal may be unstable against one.", "The values with spin–orbit coupling rest on a further run, with no atom moved. All the others leave it out. With Pa to Cm we haven't tested the coupling's effect on the formation energy against measurement, and it can differ much between functionals and between programs.", "The hull is built from a list of measured and predicted phases of these elements, in the same method. Most of those were relaxed by a learned potential and then loosely by DFT, which in a few left the potential's cell as it was.", "In our tests the cohesive energies of Th to Cm missed by up to 1 eV per atom.", "The states at the Fermi level are averaged over about 0.1 eV.", "A label such as Pa1 counts that element's sites, in the structure's order.", "Our list of phases has no other structure of this formula, so none was compared.", "Few compounds of Pa have been made, so a missing competing phase is likelier than usual.", "Protactinium has no stable isotope, so this crystal is radioactive.", "DFT can miss strong correlation in the 5f bands of protactinium, so the real states at the Fermi level may be quite different."], "structure": {"cell": {"a": 10.573, "b": 3.854, "c": 7.825, "beta": 97.44}, "sites": [["Pa", "2a", 0, 0, 0], ["Pa", "4i", 0.3344, 0, 0.3342], ["Be", "4i", 0.3897, 0, 0.7174], ["Si", "4i", 0.0596, 0, 0.3837], ["Si", "4i", 0.2829, 0, 0.9345]], "relaxed_in": "r²SCAN", "before_relaxation": {"source": "a calculated one from the Alexandria database", "space_group": "C2/m", "cell": {"a": 10.584, "b": 3.864, "c": 7.839, "beta": 97.55}, "sites": [["Pa", "2a", 0, 0, 0], ["Pa", "4i", 0.3345, 0, 0.334], ["Be", "4i", 0.3895, 0, 0.7172], ["Si", "4i", 0.06, 0, 0.3836], ["Si", "4i", 0.2831, 0, 0.9339]]}}, "values": {"formation_energy_eV_per_atom": -0.526, "energy_above_hull_meV_per_atom": 0, "cohesive_energy_eV_per_atom": 5.57, "band_gap_eV": 0.0, "states_at_fermi_level_per_eV_per_atom": 0.8, "unenhanced_sommerfeld_coefficient_mJ_per_K2_per_mol_of_atoms": 1.88, "density_g_per_cm3": 8.65, "volume_Å3_per_atom": 17.57, "magnetic_order": "none", "formation_energy_with_spin_orbit_eV_per_atom": -0.552, "band_gap_with_spin_orbit_eV": 0.0, "states_at_fermi_level_with_spin_orbit_per_eV_per_atom": 0.86, "dimensions_of_bonding": 3, "is_polar": false, "nearest_neighbours_Å": {"Be–Si": 2.16, "Pa–Be": 2.98, "Pa–Si": 2.98}, "neighbours": {"Pa1": "8 Si (6 at 2.99 and 2 at 3.10 Å), 4 Be at 3.05 Å and 6 Pa at 3.85 Å", "Pa2": "4 Be (1 at 2.98, 1 at 3.00 and 2 at 3.04 Å), 8 Si at 2.98 to 3.10 Å and 6 Pa at 3.85 Å", "Be": "3 Si (1 at 2.16 and 2 at 2.18 Å) and 6 Pa at 2.98 to 3.05 Å", "Si1": "2 Be at 2.18 Å, 1 Si at 2.35 Å and 6 Pa at 2.98 to 3.05 Å", "Si2": "1 Be at 2.16 Å, 2 Si at 2.33 Å and 6 Pa (2 at 2.99, 2 at 3.00 and 2 at 3.10 Å)"}, "shortest_distances_of_other_pairs_Å": {"Be–Be": 3.85}, "lowest_mixture_of_other_formulas": [{"formula": "Pa2BeSi3", "space_group": "Pmm2", "share_of_atoms": 0.667, "formation_energy_eV_per_atom": -0.521, "structure_is_from": "OQMD"}, {"formula": "PaBeSi", "space_group": "P6_3/mmc", "share_of_atoms": 0.333, "formation_energy_eV_per_atom": -0.495, "structure_is_from": "Alexandria"}], "energy_above_that_mixture_meV_per_atom": -13}, "notes_on_the_results": {"notes": ["The formation energy is relative to tetragonal Pa, hcp Be and diamond Si.", "The relaxed crystal is itself among the listed phases, one from Alexandria.", "No lower state came from starting with parallel or opposed spins."]}, "run_times": {"relaxation_and_ground_state": ["The learned potential PET-MAD, first guess at the structure, which DFT may not use (9 atoms): 14 s on 4 vCPUs (Intel Xeon).", "r²SCAN single point, 5 runs (9 atoms): from 9 s (225 k-points, light settings) to 17 s (240 k-points, light settings) on 4 vCPUs (Intel Xeon), summing to 59 s.", "r²SCAN single point, 10 runs: from 7 s (9 atoms, 588 k-points) to 20 s (18 atoms, 120 k-points, spin-polarised, light settings) on 16 vCPUs (Intel Xeon), summing to 2.1 min.", "r²SCAN relaxation (9 atoms, 240 k-points, 5 steps): 11 s on 16 vCPUs (Intel Xeon).", "r²SCAN single point with band energies (9 atoms, 300 k-points, bands at 424 k-points): 19 s on 16 vCPUs (Intel Xeon).", "r²SCAN single point with density of states (9 atoms, 144 k-points, 1,152-point k-mesh for the density of states): 15 s on 16 vCPUs (Intel Xeon).", "r²SCAN+SOC single point with density of states (9 atoms, 144 k-points, 1,152-point k-mesh for the density of states): 37 s on 16 vCPUs (Intel Xeon).", "Together these used 61 vCPU-minutes."]}}